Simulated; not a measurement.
{"formula": "Cu2ZnSnSeS3", "space_group": "P1", "property": "self-trapping of a carrier as a small polaron", "of": {"carrier": "hole"}, "method": {"name": "r²SCAN supercell at one k-point, searched from several distortions in PBEsol, with the carrier's self-interaction avoided by taking its energy from an orbital of the distorted, neutral cell and its forces from a run with a twentieth of it", "program": "VASP 6.6.1, with our DFT code for the permittivities", "known_error": "In 34 cases in oxides and halides, of which only three were free holes, it agreed with measurement on whether a carrier traps itself."}, "notes": ["Only a few of the crystal's bonds and sites were distorted, so a trap elsewhere isn't ruled out.", "The values leave out spin–orbit coupling.", "The remaining notes are on the crystal's structure and ground state.", "r²SCAN puts Cu's and Ag's filled d levels too high, so such a compound's gap is typically 0.6 to 1.1 eV too narrow, and can close."], "structure": {"cell": {"a": 5.484, "b": 5.479, "c": 6.722, "alpha": 114.16, "beta": 114.22, "gamma": 89.84}, "sites": [["Cu", "1a", 0, 0, 0], ["Cu", "1a", 0.2061, 0.736, 0.4715], ["Zn", "1a", 0.4732, 0.5179, 0.9916], ["Sn", "1a", 0.7311, 0.2601, 0.4845], ["Se", "1a", 0.5979, 0.1151, 0.7468], ["S", "1a", 0.1143, 0.6496, 0.7428], ["S", "1a", 0.3364, 0.3847, 0.2277], ["S", "1a", 0.8604, 0.8702, 0.2272]], "relaxed_in": "r²SCAN", "starting_structure": "a calculated one from the Materials Project"}, "values": {"trapping_energy_eV": 0.0}, "ground_state": {"method": "r²SCAN", "program": "our DFT code", "energy_above_hull_meV_per_atom": 13, "magnetic_order": "none"}, "notes_on_the_results": {"notes": ["The supercell has 48 atoms, and its images lie 10.3 Å apart. In that cell, at one mean-value k-point, away from Γ, VASP relaxed seven starting distortions with PBEsol, in which none bound the hole, and then the likeliest of them with r²SCAN. In r²SCAN, at that k-point, the undistorted cell's highest filled orbital is 65% on Cu, 20% on S and 11% on Se, counting only what lies within spheres about the atoms.", "No self-trapped hole was found. From the likeliest starting structure it spread too far to count as localised in both functionals, even when the forces that it exerts on the atoms were artificially increased. So the trapping energy is given as 0. A large polaron, wider than the cell, isn't ruled out.", "A starting distortion around a single atom was calculated for Cu, S and Se, and for no other element. A lower state may have been missed, since the starting structures covered one of the three sites of S."]}, "run_times": {"this_property": ["Our DFT code, r²SCAN single point (8 atoms, 72 k-points): 13 s on 4 vCPUs (AMD EPYC).", "Our DFT code, r²SCAN DFPT permittivity and Born charges with their ground state (8 atoms, 4×4×4 k-mesh): 95 s on 16 vCPUs (AMD EPYC).", "Our DFT code, r²SCAN DFPT Γ-point phonons with their ground state (8 atoms, 4×4×4 k-mesh): 40 s on 16 vCPUs (AMD EPYC).", "pydefect, finite-size charge corrections: 3 s on 4 vCPUs (AMD EPYC)."]}}